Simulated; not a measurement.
{"formula": "Cs3Hg2Cl7", "space_group": "I4/mmm", "property": "spin–orbit splittings at the band edges", "method": {"name": "r²SCAN with spin–orbit coupling", "program": "dft", "known_error": "In our tests on 11 semiconductors with no atom heavier than tellurium, r²SCAN's split-off energies were typically 5% under the measured ones (in Carrier and Wei, arXiv:cond-mat/0403409), while its gaps are usually too narrow, and its spin splittings have had only one test against measurement (Sakano et al., arXiv:1205.3005)."}, "notes": ["The bands, and so the gap, were made self-consistent with spin–orbit coupling, with no atom moved.", "The crystal has an inversion, which with time reversal keeps every level twofold, so no band's spins are split.", "Coordinates of k are in the reciprocal axes of the conventional cell."], "caution": "The crystal's structure or ground state is in some doubt; see the notes after the results.", "values": {"r²SCAN_gap_without_the_coupling_eV": 0.9, "r²SCAN_gap_with_the_coupling_eV": 0.84, "valence_top_at": "near k = (0.5, 0.5, 0.17)", "conduction_bottom_at": "Γ", "valence_spin_splitting_meV": 0, "valence_spin_splitting_coefficient_α_eV_Å": 0, "conduction_spin_splitting_meV": 0, "conduction_spin_splitting_coefficient_α_eV_Å": 0}, "structure": {"cell": {"a": 5.31, "c": 27.14}, "sites": [["Cs", "2a", 0, 0, 0], ["Cs", "4e", 0, 0, 0.1795], ["Hg", "4e", 0, 0, 0.4016], ["Cl", "2b", 0, 0, 0.5], ["Cl", "4e", 0, 0, 0.3059], ["Cl", "8g", 0, 0.5, 0.0935]], "relaxed_in": "r²SCAN+rVV10", "starting_structure": "a calculated one, made by putting other elements into a structure from the Materials Project or the Crystallography Open Database and relaxing it with the learned potential PET-OMat"}, "ground_state": {"method": "r²SCAN+rVV10", "program": "dft", "energy_above_hull_meV_per_atom": 0, "magnetic_order": "none"}, "notes_on_the_results": {"notes": ["Without the coupling, the valence edge at the zone-boundary point k = (0.5, 0.5, 0) has three levels within 127 meV. With it, the second pair of levels there lies 6.8 meV lower than the first, and the third 135 meV lower. The closest fit to one threefold level has a split-off energy of 8.8 meV. That doesn't count as a value, since the fit misses one of the levels by 4.7 meV.", "Without the coupling, the conduction edge isn't a threefold level that lies clear of the other bands, so it gets no split-off energy.", "The remaining notes are on the crystal's structure and ground state.", "At its size, the gap in r²SCAN+rVV10 is typically 20 to 40% too narrow, by our tests, and can be under half the real one."]}, "run_times": {"this_property": ["r²SCAN single point, 2 runs (12 atoms): 10 s (25 k-points) and 20 s (100 k-points) on 4 vCPUs (Intel Xeon).", "r²SCAN single point with band energies (12 atoms, 64 k-points, bands at 51 k-points): 11 s on 16 vCPUs (Intel Xeon).", "r²SCAN single point with band energies (12 atoms, 64 k-points, bands at 14 k-points): 19 s on 4 vCPUs (Intel Xeon).", "r²SCAN+SOC single point with band energies (12 atoms, 49 k-points, with a search for the band edges over many further k-points): 20 s on 16 vCPUs (Intel Xeon).", "Together these used 12 vCPU-minutes."]}}